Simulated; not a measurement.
{"material": "amorphous B₂₆Si₂₆Al₂₅Ba₂₃ oxide", "family": "silicate glasses and oxynitrides", "design": {"base": "Si", "second": "B", "second_percent": 26, "third": "Al", "third_percent": 25, "fourth": "Ba", "fourth_percent": 23, "nitrogen": 0}, "nominal_atomic_percent": {"Al": 9.94, "B": 10.34, "Ba": 9.15, "O": 60.24, "Si": 10.34}, "method": "One cell of this glass, which learned potentials quenched from the melt and DFT then relaxed. One cell's values scatter about the glass's. Springs kept the hot anions from pairing. So fast a quench leaves more disorder than a real glass has, and the composition may really crystallise or unmix. VASP then calculated the cells in r²SCAN+rVV10 at one k-point, without spin. A cell counts as relaxed if no force is over 0.15 eV/Å. A learned potential proposes how the ions follow a strain or a field, and directions in which it slides are pinned. That can leave one cell's modulus a fifth too high. The moduli are Voigt's averages, an upper bound. Neighbours are counted within 1.32 times the cation's usual distance to its three nearest anions, and their means are over the cations. The mean bond length averages each kind of bond's median. The formation energy is from the elements' crystals and molecules, whose runs had their own cutoff and k-meshes, with no correction. The electrons' responses are plain r²SCAN's. The spectrum is of independent electrons on a finer mesh, with the empty bands raised by HSE06's shift. Tauc's line is fitted where α is 30,000 to 200,000 per cm, and no gap is given where it ends well below the cells' lowest transitions. The index is at 633 nm, from ε∞ in a finite field, with that spectrum's dispersion.", "check_against_measurements": {"summary": "Against measurements on dense films and bulk glasses of oxides and oxynitrides, this method's mean error, and its root-mean-square error in a change, were: density 1% low and 5% (45 cases); Young's modulus 18% low and 21% (29 cases); index 1% high and 3% (34 cases); dielectric constant κ 3% low and 37% (76 cases); Tauc gap 13% low and 23% (31 cases, and 1 with no value). Over amorphous materials of all sorts, they were 1% high and 2% for 50 bond lengths, and 1% high and 13% for 53 coordination numbers. No formation energy or thermal conductivity was compared.", "properties": {"density": {"bar": "met", "least_change_taken_as_resolved": "12%"}, "Young's modulus": {"bar": "missed, with an error in a change of 21% (23% among films), against a bar of 11% and 64% for predicting no change", "least_change_taken_as_resolved": "26%"}, "refractive index": {"bar": "missed, with an error in a change of 4.1% among films, against a bar of 3.5% and 19% for predicting no change", "least_change_taken_as_resolved": "7%"}, "dielectric constant κ": {"bar": "missed, with an error in a change of 37% (45% among films), against a bar of 15% and 90% for predicting no change", "least_change_taken_as_resolved": "57%"}, "Tauc gap": {"bar": "missed, with an error in a change of 23%, against a bar of 9% and 39% for predicting no change", "least_change_taken_as_resolved": "26%"}, "mean bond length": {"bar": "missed, with an error in a change of 2.7% among films, against a bar of 2% and 22% for predicting no change", "least_change_taken_as_resolved": "4%"}, "mean coordination number": {"bar": "missed, with an error in a change of 13% (15% among films), against a bar of 10% and 69% for predicting no change", "least_change_taken_as_resolved": "17%"}}}, "atoms_in_the_cell": {"Al": 9, "B": 11, "Ba": 9, "O": 59, "Si": 10}, "density_g_per_cm3": 3.284, "youngs_modulus_gpa": 44.008, "mean_coordination": 4.538, "mean_bond_length_angstrom": 2.066, "formation_energy_ev_per_atom": -3.044, "static_dielectric_constant": 7.926, "refractive_index": 1.592, "tauc_gap_ev": 6.649, "bulk_modulus_gpa": 27.734, "shear_modulus_gpa": 17.809, "electronic_dielectric_constant": 2.496, "hse06_gap_between_levels_at_gamma_ev": 5.325, "failures": [], "structure_from_the_learned_potential": {"cubic_cell_side_angstrom": 11.278, "positions_angstrom": {"Al": [[1.356, 6.379, 1.98], [10.065, 1.818, 4.919], [10.204, 10.758, 10.596], [6.132, 6.243, 1.8], [0.024, 10.511, 5.802], [10.536, 3.857, 2.423], [5.464, 10.365, 7.114], [5.168, 0.402, 0.959], [4.753, 5.28, 9.054]], "B": [[10.618, 1.852, 0.598], [5.157, 3.555, 5.799], [9.073, 7.612, 8.321], [1.785, 3.994, 3.322], [3.901, 6.271, 0.295], [8.162, 8.376, 2.07], [1.161, 5.459, 9.703], [8.409, 4.926, 0.861], [4.936, 5.701, 4.431], [9.529, 10.108, 8.048], [7.558, 0.47, 5.746]], "Ba": [[8.57, 8.323, 5.383], [2.806, 2.886, 0.303], [1.228, 7.164, 6.701], [4.083, 8.674, 2.557], [8.321, 4.416, 5.728], [2.839, 1.159, 4.002], [10.719, 2.592, 8.824], [6.441, 2.136, 8.851], [6.834, 8.683, 10.489]], "O": [[7.094, 4.994, 1.209], [10.768, 2.805, 6.276], [5.594, 8.759, 6.476], [8.242, 0.758, 2.446], [2.139, 9.994, 3.529], [9.824, 10.163, 6.731], [6.855, 0.166, 6.874], [5.082, 6.162, 3.176], [8.497, 1.425, 5.664], [9.229, 2.092, 0.443], [3.97, 11.187, 6.67], [3.84, 3.065, 5.95], [10.864, 9.214, 10.894], [3.932, 3.809, 8.459], [6.04, 10.611, 2.251], [9.051, 8.033, 1.105], [8.261, 6.784, 9.111], [11.169, 0.887, 11.083], [11.161, 9.173, 2.259], [0.09, 8.976, 4.914], [0.927, 4.293, 10.149], [8.787, 9.009, 8.564], [2.874, 10.687, 9.053], [2.36, 1.704, 7.743], [6.643, 1.279, 0.368], [3.884, 1.111, 1.802], [9.915, 11.097, 8.891], [6.939, 6.551, 6.238], [7.0, 7.72, 2.208], [1.584, 7.463, 3.34], [1.364, 10.628, 6.911], [0.807, 4.831, 2.691], [5.098, 6.954, 0.539], [4.817, 6.684, 8.009], [9.377, 4.929, 1.787], [7.246, 10.901, 4.661], [0.153, 6.93, 0.888], [8.379, 9.453, 2.912], [1.648, 4.096, 7.04], [8.602, 10.845, 0.074], [1.37, 3.425, 4.528], [8.745, 4.859, 10.795], [4.428, 6.567, 5.408], [2.9, 3.655, 2.754], [1.373, 6.562, 9.157], [9.847, 3.1, 3.796], [6.419, 4.871, 9.427], [9.896, 7.248, 7.374], [11.096, 5.385, 5.599], [3.824, 5.409, 10.535], [6.155, 3.163, 6.554], [5.365, 4.437, 4.736], [4.432, 1.174, 10.27], [5.475, 10.373, 8.886], [8.662, 4.101, 8.328], [11.164, 0.526, 4.699], [0.063, 2.658, 1.376], [4.601, 10.156, 0.022], [2.891, 6.45, 1.177]], "Si": [[0.507, 3.989, 5.804], [5.486, 7.126, 6.594], [7.418, 10.786, 3.055], [8.137, 0.938, 0.819], [4.273, 10.905, 9.88], [8.022, 5.142, 9.367], [2.981, 3.179, 7.332], [0.929, 8.958, 3.498], [2.629, 0.069, 7.571], [10.691, 8.334, 0.937]]}}, "structure_relaxed_by_dft": {"cubic_cell_side_angstrom": 11.258, "positions_angstrom": {"Al": [[1.355, 6.364, 1.967], [10.049, 1.814, 4.909], [10.189, 10.757, 10.56], [6.124, 6.231, 1.796], [0.011, 10.49, 5.784], [10.525, 3.866, 2.432], [5.455, 10.344, 7.105], [5.159, 0.406, 0.963], [4.742, 5.258, 9.039]], "B": [[10.611, 1.86, 0.604], [5.145, 3.519, 5.779], [9.056, 7.612, 8.312], [1.802, 4.002, 3.324], [3.893, 6.249, 0.29], [8.165, 8.365, 2.045], [1.184, 5.448, 9.698], [8.407, 4.921, 0.862], [4.928, 5.685, 4.428], [9.481, 10.111, 8.021], [7.55, 0.458, 5.743]], "Ba": [[8.57, 8.275, 5.361], [2.811, 2.882, 0.324], [1.218, 7.173, 6.699], [4.065, 8.697, 2.507], [8.276, 4.378, 5.698], [2.799, 1.153, 4.014], [10.691, 2.622, 8.819], [6.453, 2.117, 8.848], [6.819, 8.677, 10.47]], "O": [[7.091, 4.968, 1.232], [10.75, 2.798, 6.265], [5.581, 8.739, 6.473], [8.241, 0.768, 2.461], [2.131, 9.97, 3.555], [9.783, 10.16, 6.702], [6.849, 0.156, 6.874], [5.087, 6.163, 3.178], [8.486, 1.416, 5.643], [9.219, 2.112, 0.449], [3.95, 11.146, 6.658], [3.819, 3.045, 5.934], [10.862, 9.214, 10.842], [3.927, 3.795, 8.437], [6.052, 10.586, 2.232], [9.052, 8.028, 1.074], [8.233, 6.776, 9.083], [11.156, 0.899, 11.057], [11.152, 9.163, 2.233], [0.057, 8.953, 4.896], [0.938, 4.28, 10.139], [8.743, 9.008, 8.54], [2.851, 10.665, 9.053], [2.344, 1.695, 7.731], [6.63, 1.29, 0.386], [3.865, 1.074, 1.829], [9.859, 11.108, 8.866], [6.924, 6.527, 6.226], [7.002, 7.707, 2.177], [1.57, 7.443, 3.332], [1.342, 10.602, 6.901], [0.815, 4.824, 2.685], [5.095, 6.931, 0.527], [4.81, 6.669, 8.01], [9.392, 4.951, 1.777], [7.232, 10.865, 4.658], [0.174, 6.924, 0.858], [8.382, 9.433, 2.901], [1.638, 4.098, 7.034], [8.602, 10.841, 0.089], [1.371, 3.432, 4.527], [8.731, 4.86, 10.77], [4.41, 6.542, 5.413], [2.929, 3.677, 2.768], [1.405, 6.548, 9.148], [9.827, 3.097, 3.79], [6.403, 4.851, 9.413], [9.913, 7.258, 7.387], [11.062, 5.387, 5.585], [3.813, 5.375, 10.52], [6.141, 3.099, 6.527], [5.354, 4.418, 4.732], [4.421, 1.173, 10.278], [5.456, 10.368, 8.876], [8.641, 4.093, 8.301], [11.153, 0.529, 4.681], [0.077, 2.652, 1.402], [4.588, 10.132, 0.033], [2.888, 6.439, 1.173]], "Si": [[0.499, 3.992, 5.797], [5.471, 7.108, 6.589], [7.42, 10.764, 3.054], [8.129, 0.955, 0.834], [4.253, 10.885, 9.875], [8.003, 5.138, 9.344], [2.966, 3.167, 7.319], [0.918, 8.936, 3.492], [2.61, 0.057, 7.563], [10.689, 8.327, 0.902]]}}, "run_times": ["melt and quench on the learned potential PET-MAD-S 1.6 (with VASP's single points, to correct its pressure), 6 runs (98 to 101 atoms): 8,030 to 15,821 s each on 4 vCPUs (AMD EPYC).", "r²SCAN+rVV10 relaxation in VASP, 6 runs (98 to 101 atoms): 317 to 1,574 s each on 16 vCPUs (AMD EPYC).", "r²SCAN response to a field in VASP, 4 runs (98 to 101 atoms): 1,480 to 4,605 s each on 16 vCPUs (AMD EPYC).", "r²SCAN+rVV10 force constants in VASP, 4 runs (98 to 101 atoms): 437 to 601 s each on 16 vCPUs (AMD EPYC).", "r²SCAN+rVV10 elastic constants in VASP, 6 runs (98 to 101 atoms): 736 to 1,916 s each on 16 vCPUs (AMD EPYC, Intel Xeon).", "HSE06 levels in VASP, 4 runs (98 to 101 atoms): 160 to 342 s each on 16 vCPUs (AMD EPYC, Intel Xeon).", "r²SCAN optical spectrum in VASP, 4 runs (98 to 101 atoms): 662 to 1,482 s each on 16 vCPUs (AMD EPYC)."]}